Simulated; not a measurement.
{"formula": "NaBaCr2F9", "space_group": "P2_1/c", "property": "electric field gradients and quadrupole couplings", "method": {"name": "r²SCAN+U (U = 1 eV on Cr)", "program": "dft", "known_error": "In our tests on 74 crystals, none a known magnet or with a U, 83 quadrupole couplings lay typically 10% from the measured ones, but small ones can be far off, and in four salts with nearly degenerate d orbitals Fe's Mössbauer splittings were mostly 1.6 to 3 times too large."}, "notes": ["The gradients are for atoms at rest. Vzz is the tensor's principal value of largest size. A coupling is the size of eQVzz/h, for the isotope's tabulated quadrupole moment Q (Stone, IAEA, INDC(NDS)-0833, 2021). A site's number counts its element's sites in the structure's order.", "The gradients are those of the magnetic state, whose order, uneven filling of the orbitals or slight distortion can give a site a gradient or an asymmetry that the structure's symmetry forbids. Where it makes a site's atoms differ, the largest is given. An NQR line leaves out the hyperfine field of that order, which would split it.", "The remaining notes are on the crystal's structure and ground state.", "In our tests on five chlorides and bromides, the gap in r²SCAN with a U was up to 1.5 eV too narrow. We have tested no fluoride, whose gap may be several eV too narrow.", "r²SCAN+U can choose the wrong magnetic order, or give one to a crystal that really has none."], "caution": "Some of these results are doubtful; see the notes after them.", "structure": {"cell": {"a": 5.397, "b": 17.342, "c": 8.946, "beta": 125.41}, "sites": [["Na", "4e", 0.0575, 0.0395, 0.307], ["Ba", "4e", 0.1595, 0.7148, 0.9333], ["Cr", "4e", 0.3097, 0.1215, 0.0904], ["Cr", "4e", 0.4939, 0.5795, 0.7285], ["F", "4e", 0.0869, 0.5754, 0.4993], ["F", "4e", 0.1089, 0.0815, 0.558], ["F", "4e", 0.1244, 0.208, 0.9379], ["F", "4e", 0.2835, 0.1649, 0.2733], ["F", "4e", 0.3011, 0.6626, 0.3005], ["F", "4e", 0.3209, 0.0671, 0.9044], ["F", "4e", 0.3294, 0.5806, 0.8634], ["F", "4e", 0.4992, 0.0322, 0.2478], ["F", "4e", 0.4912, 0.1871, 0.7808]], "relaxed_in": "r²SCAN+U (U = 1 eV on Cr)", "starting_structure": "a measured one from the Crystallography Open Database"}, "values": {"sites": {"Na": {"Vzz_1e21_V_per_m2": 0.93, "asymmetry": 0.88, "Vzz_axis": "at 89° to its shortest bond (to F)", "isotope": "23Na", "quadrupole_coupling_size_MHz": 2.33, "highest_NQR_line_MHz": 1.31}, "Ba": {"Vzz_1e21_V_per_m2": 5.57, "asymmetry": 0.31, "isotope": "137Ba", "quadrupole_coupling_size_MHz": 31.8, "highest_NQR_line_MHz": 16.1}, "Cr1": {"Vzz_1e21_V_per_m2": 0.34, "asymmetry": 0.54, "isotope": "53Cr", "quadrupole_coupling_size_MHz": 1.22, "highest_NQR_line_MHz": 0.639}, "Cr2": {"Vzz_1e21_V_per_m2": -0.33, "asymmetry": 0.15, "isotope": "53Cr", "quadrupole_coupling_size_MHz": 1.2, "highest_NQR_line_MHz": 0.6}, "F1": {"Vzz_1e21_V_per_m2": 9.73, "asymmetry": 0.57}, "F2": {"Vzz_1e21_V_per_m2": 8.23, "asymmetry": 0.17}, "F3": {"Vzz_1e21_V_per_m2": 8.16, "asymmetry": 0.22}, "F4": {"Vzz_1e21_V_per_m2": 8.18, "asymmetry": 0.13}, "F5": {"Vzz_1e21_V_per_m2": 8.23, "asymmetry": 0.07}, "F6": {"Vzz_1e21_V_per_m2": 10.0, "asymmetry": 0.51}, "F7": {"Vzz_1e21_V_per_m2": 8.14, "asymmetry": 0.23}, "F8": {"Vzz_1e21_V_per_m2": 10.1, "asymmetry": 0.12}, "F9": {"Vzz_1e21_V_per_m2": 7.95, "asymmetry": 0.07}}}, "ground_state": {"method": "r²SCAN+U", "program": "dft", "energy_above_hull_meV_per_atom": 0, "magnetic_order": "antiferromagnetic", "kind_of_order_is_decided_in_this_method": false}, "notes_on_the_results": {"notes": ["Where the asymmetry is near 1, Vzz's sign and axis say little.", "The remaining notes are on the crystal's structure and ground state.", "The magnetic order is undecided, since the lowest states are too close to rank with confidence."]}, "run_times": {"this_property": ["r²SCAN+U single point with electric field gradients (52 atoms, 72 k-points, spin-polarised): 3.3 min on 16 vCPUs (AMD EPYC)."]}}